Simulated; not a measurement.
{"formula": "NiRhAs6", "space_group": "C2/m", "property": "electric field gradients and quadrupole couplings", "method": {"name": "r²SCAN", "program": "our DFT code", "known_error": "In our tests on 74 crystals, 83 quadrupole couplings of various elements lay typically 10% from the measured ones, and within 25% four times in five, though small ones can be far off."}, "notes": ["The gradients are for atoms at rest. Vzz is the tensor's principal value of largest size. A coupling is the size of eQVzz/h, for the isotope's tabulated quadrupole moment Q (Stone, IAEA, INDC(NDS)-0833, 2021). A site's number counts its element's sites in the structure's order.", "The gradient at Ni is less sure than the known error says. In our repeats of gradients over 0.3 × 10²¹ V/m² that passed our other checks, our DFT code's and VASP's sizes differed by over a quarter at 17 of 48 sites of Ni and 12 of 44 of Ir, against 4% of all others."], "caution": "Some of these results are doubtful; see the notes after them.", "structure": {"cell": {"a": 11.905, "b": 8.427, "c": 8.422, "beta": 134.94}, "sites": [["Ni", "4e", 0.25, 0.25, 0], ["Rh", "4f", 0.25, 0.25, 0.5], ["As", "4i", 0.149, 0, 0.2931], ["As", "4i", 0.1546, 0, 0.0039], ["As", "8j", 0.0041, 0.3526, 0.8519], ["As", "8j", 0.1478, 0.1524, 0.6522]], "relaxed_in": "r²SCAN", "starting_structure": "a calculated one from the Alexandria database"}, "values": {"sites": {"Ni": {"Vzz_1e21_V_per_m2": -1.79, "asymmetry": 0.88, "isotope": "61Ni", "quadrupole_coupling_size_MHz": 7.02, "highest_NQR_line_MHz": 3.94}, "Rh": {"Vzz_1e21_V_per_m2": -1.94, "asymmetry": 0.33}, "As1": {"Vzz_1e21_V_per_m2": -13.9, "asymmetry": 0.88, "Vzz_axis": "along b", "isotope": "75As", "quadrupole_coupling_size_MHz": 105, "highest_NQR_line_MHz": 58.7}, "As2": {"Vzz_1e21_V_per_m2": -7.98, "asymmetry": 0.84, "Vzz_axis": "along b", "isotope": "75As", "quadrupole_coupling_size_MHz": 60.0, "highest_NQR_line_MHz": 33.4}, "As3": {"Vzz_1e21_V_per_m2": -11.9, "asymmetry": 0.7, "Vzz_axis": "at 37° to its shortest bond (to Ni)", "isotope": "75As", "quadrupole_coupling_size_MHz": 89.4, "highest_NQR_line_MHz": 48.2}, "As4": {"Vzz_1e21_V_per_m2": -12.1, "asymmetry": 0.72, "Vzz_axis": "at 39° to its shortest bond (to Ni)", "isotope": "75As", "quadrupole_coupling_size_MHz": 91.3, "highest_NQR_line_MHz": 49.4}}}, "ground_state": {"method": "r²SCAN", "program": "our DFT code", "energy_above_hull_meV_per_atom": 31, "magnetic_order": "none"}, "notes_on_the_results": {"notes": ["By Löwdin's projections, As1's p orbital along the axis of Vzz holds 1.25 electrons, and the two across it 1.04 each on average; As3's p orbital along the axis of Vzz holds 1.25 electrons, and the two across it 1.05 each on average; As4's p orbital along the axis of Vzz holds 1.24 electrons, and the two across it 1.05 each on average. These counts move charge from anions to cations, so they compare only between sites with like neighbours, and to about 0.03 electron. In our tests such counts followed large changes of a gradient, but not always those of about 10%.", "At Ni and Rh, a coarser mesh of k-points may change the gradient by up to a quarter, or by 0.04 × 10²¹ V/m² where it is small.", "Where the asymmetry is near 1, Vzz's sign and axis say little."]}, "run_times": {"this_property": ["Our DFT code, r²SCAN single point with electric field gradients, 2 runs (16 atoms): 14 s (288 k-points) and 36 s (9×9×9 k-mesh) on 16 vCPUs (AMD EPYC).", "Our DFT code, r²SCAN single point (16 atoms, 288 k-points): 22 s on 16 vCPUs (AMD EPYC).", "Together these used 19 vCPU-minutes."]}}